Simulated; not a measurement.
{"formula": "Sc4AgGaAl2", "space_group": "R-3m", "property": "plasma frequency and Fermi velocity", "method": {"name": "r²SCAN", "program": "The DFT code and BoltzTraP2 26.3.1", "known_error": "In our tests on 28 metals, its plasma frequencies missed the measured ones by 13% in the median and were mostly too high, most of all in the magnets Fe and FeSn, at 1.7 and 2.6 times the measured."}, "notes": ["BoltzTraP2 interpolated the bands from 1030 irreducible k-points. The sums over the Fermi surface are at 300 K, without spin–orbit coupling. The plasma frequency is Drude's, unscreened. All electrons are taken to have one mean free path λ, which isn't calculated. Correlations that make electrons heavier are left out."], "structure": {"cell": {"a": 4.789, "c": 23.502}, "sites": [["Sc", "6c", 0, 0, 0.1263], ["Sc", "6c", 0, 0, 0.3766], ["Ag", "3a", 0, 0, 0], ["Ga", "3b", 0, 0, 0.5], ["Al", "6c", 0, 0, 0.2527]], "relaxed_in": "r²SCAN", "starting_structure": "a calculated one from the Alexandria database"}, "values": {"plasma_frequency_eV": 3.1, "rms_fermi_velocity_1e5_m_per_s": 3.18, "resistivity_times_mean_free_path_1e-16_ohm_m2": 18.7, "lowest_plasma_frequency_eV": 3.09, "highest_plasma_frequency_eV": 3.12, "resistivity_times_mean_free_path_along_best_axis_1e-16_ohm_m2": 18.6, "resistivity_times_mean_free_path_along_worst_axis_1e-16_ohm_m2": 18.8}, "ground_state": {"method": "r²SCAN", "program": "dft", "energy_above_hull_meV_per_atom": 45, "magnetic_order": "none"}, "notes_on_the_results": {"notes": ["The plasma frequency is 3.09 eV in the ab plane and 3.12 along c, with a root mean square of 3.10. On their own k-mesh, these sums have 0.71 states per eV and atom at the Fermi level.", "The resistivity times λ is 18.6 × 10⁻¹⁶ Ω m² in the ab plane and 18.8 along c, with a harmonic mean of 18.7."]}, "run_times": {"this_property": ["r²SCAN single point with band energies, 2 runs (8 atoms, 256 k-points): 15 s (bands at 58 k-points) and 18 s (bands at 144 k-points) on 4 vCPUs (AMD EPYC).", "r²SCAN single point with band energies, 5 runs (8 atoms, 256 k-points): from 9 s (bands at 320 k-points) to 13 s (bands at 1,030 k-points) on 16 vCPUs (AMD EPYC), summing to 52 s.", "BoltzTraP2, band interpolation and Boltzmann transport, 4 runs (8 atoms, 6 bands): from 4 s (58 irreducible k-points) to 7 s (1,030 irreducible k-points) on 4 vCPUs (AMD EPYC), summing to 19 s.", "Together these used 17 vCPU-minutes."]}}